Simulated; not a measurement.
{"formula": "Tl3Mg2USe6", "space_group": "C2/m", "property": "refractive index and optical absorption", "method": {"name": "r²SCAN+rVV10 by independent particles, moved to HSE06's gap, without excitons, local fields, phonons or spin–orbit coupling", "program": "dft", "known_error": "We have no test on magnets, and in our tests on 54 other crystals with direct gaps over 1.2 eV, it missed the refractive index measured below the gap by 3% on average."}, "notes": ["In a magnet one shift for all transitions is crude, and those within an ion's own shell, which colour many such crystals, are missing. With Tl and uranium, spin–orbit coupling could lower the edge by anything from almost nothing to about 1.2 eV, and no value from this spectrum is corrected for that. If p, d or f levels of Tl and uranium form a band edge, spin–orbit coupling mixes them, which can brighten a weak or forbidden transition, though not one that parity forbids. r²SCAN+rVV10 misplaces the f levels of uranium, so the transitions from or to them are unreliable.", "Spin–orbit coupling, which is left out, splits a partly filled f shell, and may change the gap and this spectrum markedly.", "The onsets share the error of HSE06's gap. We have no test on such magnets, and in our tests on four magnetic dioxides of actinides HSE06 missed the measured gap by 0.3 eV on average.", "The remaining notes are on the crystal's structure and ground state.", "A partly filled 5f shell has several states in r²SCAN, and a calculation can end in one that is up to 0.1 eV per atom above the lowest, with another gap and another ranking of the magnetic orders.", "The ground state's moments on uranium are the spins alone, without the orbital moments that spin–orbit coupling brings. The real moments on uranium, and their order, may be quite different, or they may vanish.", "r²SCAN puts the filled 5f levels of uranium too high and the empty ones too low, so the real gap may be much wider than r²SCAN's.", "r²SCAN+rVV10 can choose the wrong magnetic order, or give one to a crystal that really has none."], "values": {"refractive_index_at_long_wavelengths": 2.92, "electronic_permittivity": 8.55, "refractive_index_at_589_nm": 3.47, "refractive_index_at_589_nm_by_polarisation": {"along b": 3.32, "along a": 3.35, "perpendicular to the ab plane": 3.73}, "birefringence_at_long_wavelengths": 0.214, "birefringence_at_589_nm": 0.41, "abbe_number": null, "onset_of_direct_absorption_at_1_per_μm_eV": 1.87, "onset_above_band_gap_eV": 0.29, "onset_of_direct_absorption_at_10_per_μm_eV": 2.06, "direct_absorption_at_589_nm_per_μm": 11, "efficiency_of_an_ideal_solar_cell_0.5_μm_thick_by_direct_absorption_percent": 20.4}, "structure": {"cell": {"a": 6.9, "b": 11.954, "c": 8.041, "beta": 106.56}, "sites": [["Tl", "2a", 0, 0, 0], ["Tl", "4g", 0, 0.333, 0], ["Mg", "4h", 0, 0.1667, 0.5], ["U", "2d", 0, 0.5, 0.5], ["Se", "4i", 0.235, 0, 0.7008], ["Se", "8j", 0.2323, 0.3342, 0.6988]], "relaxed_in": "r²SCAN+rVV10", "starting_structure": "a calculated one from the Alexandria database"}, "ground_state": {"method": "r²SCAN+rVV10", "program": "dft", "energy_above_hull_meV_per_atom": 0, "magnetic_order": "antiferromagnetic"}, "notes_on_the_results": {"notes": ["Every transition is moved up by 0.48 eV, which makes the least direct gap 1.87 eV, as in HSE06. The band gap in HSE06 is 1.58 eV, and without phonons nothing is absorbed between the two.", "The transition across r²SCAN+rVV10's least direct gap is forbidden or nearly so: its Kane energy 2|p|²/m is under 0.01 eV. The first transition at that point whose mean Kane energy is 1 eV or more lies 1.30 eV higher.", "The polarisations' onsets lie close together: their spread, from where one reaches 1 per μm to where all do, is 0.05 eV.", "Up to 9 eV, the mean ε₂, smoothed by 0.1 eV, has a peak of 13 at 5.0 eV.", "Light of 589 nm lies above the direct gap, so the index there is the real part of a complex one, which we haven't tested and which can change fast with the wavelength. The mean index doesn't rise from 656 nm to 486, where it is 3.56 and 3.37, so it has no Abbe number.", "Sunlight (AM1.5G) offers 26.2 mA/cm² above the band gap of 1.58 eV, of which a film 500 nm thick on a mirror, with no reflection at its front, absorbs 17.5 by direct transitions. With only the radiative loss of a perfect absorber with that gap, a film's efficiency would be 20.4%."]}, "run_times": {"this_property": ["HSE06 single point with band energies, 2 runs (24 atoms, 12 k-points, bands at 7 k-points, spin-polarised): 9.3 min each on 32 vCPUs.", "PBEsol+U single point, 2 runs (24 atoms, 9 k-points, spin-polarised): 34 to 46 s each on 4 vCPUs (Intel Xeon).", "PBEsol+U search for the lowest filling of the orbitals (24 atoms, 9 k-points, spin-polarised, light settings): 1.8 min on 4 vCPUs (Intel Xeon).", "r²SCAN+rVV10 single point with independent-particle optics, 2 runs (24 atoms, 80 k-points, spin-polarised): 2.0 min (1 k-point for the optics, 61 empty bands) and 60 min (138 empty bands, k·p interpolation between the k-points) on 16 vCPUs (Intel Xeon).", "Together these used 27 vCPU-hours."]}}